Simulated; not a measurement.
{"formula": "Ta4SnC2As", "space_group": "P-6m2", "property": "plasma frequency and Fermi velocity", "method": {"name": "r²SCAN", "program": "The DFT code and BoltzTraP2 26.3.1", "known_error": "In our tests on 28 metals, its plasma frequencies missed the measured ones by 13% in the median and were mostly too high, most of all in the magnets Fe and FeSn, at 1.7 and 2.6 times the measured."}, "notes": ["BoltzTraP2 interpolated the bands from 176 irreducible k-points. The sums over the Fermi surface are at 300 K, without spin–orbit coupling. The plasma frequency is Drude's, unscreened. All electrons are taken to have one mean free path λ, which isn't calculated. Correlations that make electrons heavier are left out.", "The remaining notes are on the crystal's structure and ground state.", "r²SCAN puts grey tin, the reference for Sn, about 0.1 eV per atom too far below white tin, the metal (against the real difference in Mehl et al., arXiv:2010.07168). So a metal's formation energy can be about 0.1 eV too high for each Sn atom, as our fit to measured intermetallics also finds, with a wide scatter. That changes its energy above the hull only where elemental Sn is a competing phase."], "structure": {"cell": {"a": 3.303, "c": 12.673}, "sites": [["Ta", "2g", 0, 0, 0.355], ["Ta", "2h", "1/3", "2/3", 0.1792], ["Sn", "1a", 0, 0, 0], ["C", "2i", "2/3", "1/3", 0.2646], ["As", "1d", "1/3", "2/3", 0.5]], "relaxed_in": "r²SCAN", "starting_structure": "a calculated one from the Open Quantum Materials Database"}, "values": {"plasma_frequency_eV": 4.95, "rms_fermi_velocity_1e5_m_per_s": 6.11, "resistivity_times_mean_free_path_1e-16_ohm_m2": 13.5, "lowest_plasma_frequency_eV": 3.75, "highest_plasma_frequency_eV": 5.45, "resistivity_times_mean_free_path_along_best_axis_1e-16_ohm_m2": 11.1, "resistivity_times_mean_free_path_along_worst_axis_1e-16_ohm_m2": 23.2}, "ground_state": {"method": "r²SCAN", "program": "dft", "energy_above_hull_meV_per_atom": 80, "magnetic_order": "none"}, "notes_on_the_results": {"notes": ["The plasma frequency is 5.45 eV in the ab plane and 3.75 along c, with a root mean square of 4.95. On their own k-mesh, these sums have 0.38 states per eV and atom at the Fermi level.", "The resistivity times λ is 11.1 × 10⁻¹⁶ Ω m² in the ab plane and 23.2 along c, with a harmonic mean of 13.5."]}, "run_times": {"this_property": ["r²SCAN single point with band energies, 2 runs (8 atoms, 432 k-points): 18 s (bands at 72 k-points) and 29 s (bands at 176 k-points) on 4 vCPUs (AMD EPYC).", "r²SCAN single point with band energies (8 atoms, 432 k-points, bands at 320 k-points): 32 s on 16 vCPUs (AMD EPYC).", "BoltzTraP2, band interpolation and Boltzmann transport, 2 runs (8 atoms, 4 bands): 8 s (176 irreducible k-points) and 9 s (72 irreducible k-points) on 4 vCPUs (AMD EPYC).", "Together these used 13 vCPU-minutes."]}}